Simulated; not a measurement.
{"material": "amorphous SiO₂/largely crystalline HfO₂ with an oxide layer of 75% W and 25% Y", "family": "dipole layers between amorphous silica and largely crystalline hafnia", "design": {"dopant": "Y", "codopant": "W", "share": 75}, "added_cations_1e14_per_cm2": {"W": 5.44, "Y": 1.81}, "method": "Learned potentials made this structure. NEP89 quenched the two films, and PET-MAD relaxed them, and then, with every mass set to 25 u, melted the middle of the stack at 5000 K, held it at 3200 K for 4.5 ps, cooled it to 1400 K in 9 ps and then to 100 K, and relaxed it. r²SCAN at 500 eV (PAW, Γ point, dipole correction) then relaxed it for up to 12 steps, towards 0.12 eV/Å. Atoms tagged 0 stayed where the potentials put them, and those tagged 2 moved as one body. The undoped stacks' and crystalline oxides' values were calculated beforehand in the DFT code, with the same PAW files. A threshold shift is the vacuum step of a blank, which is the same stack with a layer of HfO₂, less this stack's.", "check_against_measurements": "This method missed its check: for six elements, differences between mean shifts were 0.32 V off, where 0.25 was allowed and predicting no change gives 0.44. That supports a large change's direction, and not its size. The other quantities are unchecked. No measured shift was compared for W. Measured with Y alone, in other stacks: −0.14 V for 0.1 nm of its oxide, and −0.22 V for 0.7 nm (Zheng et al., IEEE Transactions on Electron Devices, 2022).", "limits": "There is no silicon channel, gate metal or fixed charge, and the layer was put at the interface by hand. The potentials have no explicit long-range electrostatics. PET-MAD's energies favour large dipoles more than r²SCAN's do, so it probably exaggerates differences between layers. The slab's free faces can set its gap. The melt's height is fixed by an assumed volume for each oxide, which the added thickness mostly repeats.", "note": "This is one small glass. Its step scatters from glass to glass by 0.6 to 1.2 V, depending on the layer, so only the mean of many is a prediction. A state's shares are as the DFT code divides it among the atoms, and another division would give other shares.", "zero_of_the_shifts": "The blank only adds HfO₂ to HfO₂, which should shift nothing, yet its vacuum step lies 0.26 ± 0.05 V from that of the stack with no layer, for an unknown cause. So the zero of these shifts is unsure by about that much, and those from the blank were mostly more negative than the measured ones. This layer's mean shift is negative from the blank and positive from the stack with no layer, so the calculation doesn't show which way it moves a threshold.", "threshold_shift_of_all_cells_V": {"mean": -0.235, "standard_error": 0.076, "cells": 127, "mean_from_the_stack_with_no_layer": 0.027}, "r2SCAN": {"vacuum_step_hafnia_less_silica_eV": -1.669, "slab_gap_eV": 2.317, "highest_filled_state_shares": {"O": 0.94, "Si": 0.04, "Hf": 0.0, "W": 0.0, "Y": 0.01}, "lowest_empty_state_shares": {"O": 0.4, "Si": 0.0, "Hf": 0.03, "W": 0.57, "Y": 0.0}, "threshold_shift_V": 0.703, "largest_force_left_eV_per_angstrom": 0.677, "dopants": {"W": {"effective_coordination_number": 4.45, "oxygen_bond_angstrom": 1.836, "share_of_its_oxygens_on_Si": 0.16, "share_of_its_oxygens_on_Hf": 0.44}, "Y": {"effective_coordination_number": 4.97, "oxygen_bond_angstrom": 2.254, "share_of_its_oxygens_on_Si": 0.5, "share_of_its_oxygens_on_Hf": 0.0}}, "Si_O_Si_bridges": 44, "oxygens_on_one_Si": 8, "O_O_bonds": 0}, "HSE06_on_that_structure": {"vacuum_step_hafnia_less_silica_eV": -1.753, "slab_gap_eV": 3.383}, "structure_from_the_learned_potentials": {"cell_angstrom": [10.5, 10.5, 30.0], "elements": "O Si Si Si O O O Si O O O O O O O Si O O Si Si O O Si O O Si O O Si O Si O Si O Si O O O Si O O O O O Si Si O O O Si O O O O Si O O Si O O O O O Si O Si O Si Si Si O O O O Hf O O O Hf Hf O Hf O Hf Hf O O Hf O O O O Hf O O O O Hf Hf O O O Hf O O Hf O O O O Hf O Hf Hf O O Hf Hf Hf O O O O O O O O O Hf O O Hf Hf Hf Hf O O O O Hf O O O O O O W O O O O O O W O O O O W O W Y O O W O O W O O Y O O", "tags": "00010101100101010011101101110001011110000001000010010101011110101100010112121211111222221212111212222222112122211212121121221211112122121122211111111111111111111111111111111", "positions_angstrom": [[7.743, 0.365, 5.522], [9.655, 6.299, 8.14], [7.18, 1.645, 6.397], [8.406, 6.896, 10.966], [1.966, 5.513, 5.724], [2.672, 3.852, 9.667], [10.245, 7.582, 7.356], [2.53, 9.389, 10.265], [1.948, 0.388, 10.814], [6.762, 8.245, 5.327], [7.498, 1.3, 7.975], [9.818, 0.238, 10.353], [8.402, 5.485, 7.49], [5.976, 1.887, 10.696], [0.429, 5.288, 8.062], [9.633, 10.465, 13.68], [3.124, 0.401, 6.748], [3.268, 7.054, 7.486], [1.18, 8.28, 12.633], [1.797, 3.595, 11.005], [6.807, 6.92, 11.035], [9.973, 4.476, 5.77], [5.298, 6.388, 11.231], [4.683, 9.93, 13.29], [5.882, 6.712, 7.315], [10.465, 5.464, 12.522], [8.934, 8.375, 11.339], [7.332, 10.056, 10.072], [1.796, 0.036, 7.618], [5.55, 1.588, 6.197], [4.544, 6.226, 8.073], [1.589, 8.295, 11.048], [3.195, 3.532, 8.165], [9.137, 6.666, 9.571], [9.269, 2.935, 13.772], [10.09, 1.544, 13.648], [10.243, 4.222, 13.562], [1.057, 1.199, 8.513], [6.973, 10.341, 8.524], [4.412, 6.795, 5.188], [4.245, 4.676, 7.69], [9.366, 8.758, 5.336], [4.045, 2.17, 8.273], [5.231, 4.867, 11.945], [7.913, 9.271, 5.916], [8.308, 4.665, 6.093], [7.144, 5.593, 5.289], [2.264, 9.379, 8.664], [2.749, 2.96, 12.152], [2.872, 6.86, 5.908], [5.365, 10.351, 8.166], [4.636, 6.391, 9.724], [7.734, 9.245, 7.565], [4.038, 9.5, 10.686], [6.051, 6.814, 5.703], [0.542, 2.594, 10.681], [7.751, 3.126, 6.067], [8.603, 9.929, 11.083], [0.313, 9.59, 13.004], [2.513, 8.402, 13.512], [0.444, 6.906, 13.081], [1.903, 3.441, 7.153], [8.98, 5.761, 11.962], [0.908, 4.65, 6.63], [1.119, 4.993, 11.488], [4.13, 8.46, 13.474], [0.64, 10.018, 6.647], [0.274, 8.526, 6.156], [4.538, 0.976, 7.315], [0.651, 1.105, 10.089], [1.712, 7.989, 5.518], [8.768, 2.947, 15.342], [7.93, 3.794, 17.536], [2.265, 5.882, 22.991], [10.143, 2.37, 20.691], [10.238, 2.387, 22.784], [0.318, 7.426, 16.406], [2.266, 9.382, 22.994], [5.057, 2.214, 20.721], [4.737, 5.931, 20.724], [1.36, 10.37, 16.528], [9.953, 6.005, 20.575], [6.491, 1.336, 16.9], [3.732, 9.381, 24.391], [6.396, 0.638, 23.289], [7.511, 2.389, 22.992], [4.984, 5.887, 22.807], [6.396, 7.636, 23.29], [0.136, 3.074, 18.725], [5.027, 0.635, 24.764], [3.83, 0.721, 20.359], [7.842, 4.138, 24.808], [10.189, 9.488, 20.601], [6.118, 4.225, 21.172], [0.969, 4.024, 21.049], [7.509, 9.388, 22.994], [9.378, 9.897, 15.173], [3.732, 2.381, 24.391], [8.988, 2.386, 24.372], [10.281, 7.637, 24.739], [7.84, 0.639, 24.807], [10.237, 5.886, 22.784], [3.73, 5.881, 24.389], [4.983, 9.387, 22.808], [0.886, 7.673, 21.117], [10.171, 9.236, 16.909], [2.584, 7.631, 24.808], [8.898, 4.058, 20.733], [2.584, 4.131, 24.807], [5.027, 7.633, 24.764], [1.152, 0.632, 23.272], [8.001, 2.997, 12.757], [2.201, 7.62, 19.47], [1.152, 4.131, 23.269], [0.669, 9.048, 18.889], [2.583, 0.631, 24.812], [7.316, 4.342, 19.502], [8.988, 5.885, 24.372], [2.159, 4.158, 19.304], [3.706, 3.744, 20.485], [10.282, 4.133, 24.74], [8.863, 7.915, 20.632], [10.279, 0.636, 24.74], [5.027, 4.135, 24.765], [6.156, 7.622, 21.071], [4.984, 2.388, 22.808], [6.167, 0.552, 21.3], [6.3, 9.562, 19.254], [4.789, 9.52, 20.661], [3.697, 8.904, 18.739], [2.266, 2.38, 22.993], [7.279, 7.676, 19.3], [1.151, 7.632, 23.269], [8.987, 9.386, 24.372], [7.53, 0.521, 18.649], [7.51, 5.887, 22.992], [3.6, 7.772, 20.967], [0.854, 2.292, 16.225], [7.842, 7.636, 24.806], [6.396, 4.137, 23.29], [10.237, 9.386, 22.784], [4.015, 10.332, 16.631], [0.798, 0.701, 21.147], [6.767, 2.274, 19.457], [0.834, 5.949, 19.134], [3.256, 5.881, 19.385], [2.667, 1.144, 16.607], [8.502, 9.128, 18.082], [2.337, 4.625, 17.305], [5.245, 2.542, 13.011], [8.532, 5.995, 19.122], [8.985, 0.672, 20.104], [9.161, 1.27, 17.458], [9.887, 2.868, 16.94], [6.065, 5.946, 19.209], [2.096, 5.508, 14.826], [5.752, 3.869, 15.247], [2.761, 7.243, 17.129], [1.359, 5.825, 16.375], [4.413, 8.074, 15.1], [6.503, 3.289, 11.649], [4.231, 0.899, 11.809], [7.184, 4.236, 10.375], [5.755, 7.841, 17.399], [4.189, 8.433, 16.925], [4.619, 7.26, 12.45], [2.717, 2.067, 18.107], [6.364, 3.132, 16.732], [5.216, 3.672, 17.901], [10.365, 4.764, 16.516], [3.881, 3.877, 13.82], [3.251, 2.143, 15.258], [8.378, 10.478, 12.603]]}, "structure_after_r2SCAN": {"cell_angstrom": [10.5, 10.5, 30.0], "elements": "O Si Si Si O O O Si O O O O O O O Si O O Si Si O O Si O O Si O O Si O Si O Si O Si O O O Si O O O O O Si Si O O O Si O O O O Si O O Si O O O O O Si O Si O Si Si Si O O O O Hf O O O Hf Hf O Hf O Hf Hf O O Hf O O O O Hf O O O O Hf Hf O O O Hf O O Hf O O O O Hf O Hf Hf O O Hf Hf Hf O O O O O O O O O Hf O O Hf Hf Hf Hf O O O O Hf O O O O O O W O O O O O O W O O O O W O W Y O O W O O W O O Y O O", "tags": "00010101100101010011101101110001011110000001000010010101011110101100010112121211111222221212111212222222112122211212121121221211112122121122211111111111111111111111111111111", "positions_angstrom": [[7.743, 0.365, 5.522], [9.655, 6.299, 8.14], [7.18, 1.645, 6.397], [8.45, 7.016, 10.942], [1.966, 5.513, 5.724], [2.705, 3.895, 9.652], [10.245, 7.582, 7.356], [2.588, 9.461, 10.244], [2.004, 0.467, 10.793], [6.762, 8.245, 5.327], [7.498, 1.3, 7.975], [9.842, 0.348, 10.354], [8.402, 5.485, 7.49], [6.096, 2.003, 10.546], [0.429, 5.288, 8.062], [9.722, 10.594, 13.604], [3.124, 0.401, 6.748], [3.268, 7.054, 7.486], [1.275, 8.395, 12.609], [1.802, 3.734, 10.978], [6.856, 7.086, 10.953], [9.973, 4.476, 5.77], [5.37, 6.513, 11.16], [4.78, 10.102, 13.156], [5.882, 6.712, 7.315], [10.524, 5.618, 12.436], [9.014, 8.479, 11.3], [7.348, 10.099, 10.075], [1.796, 0.036, 7.618], [5.55, 1.588, 6.197], [4.544, 6.226, 8.073], [1.675, 8.362, 11.032], [3.195, 3.532, 8.165], [9.185, 6.697, 9.576], [9.402, 3.072, 13.615], [10.185, 1.667, 13.552], [10.395, 4.336, 13.432], [1.057, 1.199, 8.513], [6.973, 10.341, 8.524], [4.412, 6.795, 5.188], [4.245, 4.676, 7.69], [9.366, 8.758, 5.336], [4.045, 2.17, 8.273], [5.389, 4.997, 11.862], [7.913, 9.271, 5.916], [8.308, 4.665, 6.093], [7.144, 5.593, 5.289], [2.264, 9.379, 8.664], [2.774, 3.219, 12.157], [2.872, 6.86, 5.908], [5.365, 10.351, 8.166], [4.651, 6.453, 9.698], [7.734, 9.245, 7.565], [4.102, 9.608, 10.626], [6.051, 6.814, 5.703], [0.591, 2.67, 10.683], [7.751, 3.126, 6.067], [8.637, 10.021, 11.063], [0.389, 9.701, 12.936], [2.618, 8.576, 13.468], [0.557, 7.012, 13.055], [1.903, 3.441, 7.153], [8.996, 5.922, 11.999], [0.908, 4.65, 6.63], [1.084, 5.157, 11.304], [4.234, 8.627, 13.35], [0.64, 10.018, 6.647], [0.274, 8.526, 6.156], [4.538, 0.976, 7.315], [0.693, 1.179, 10.091], [1.712, 7.989, 5.518], [8.909, 3.207, 15.199], [8.614, 4.025, 17.4], [2.632, 6.25, 22.758], [10.475, 2.722, 20.489], [10.605, 2.754, 22.552], [0.66, 7.716, 16.226], [2.632, 9.75, 22.761], [5.442, 2.54, 20.499], [5.127, 6.348, 20.518], [1.689, 10.63, 16.264], [10.298, 6.319, 20.313], [6.924, 1.72, 16.621], [4.098, 9.749, 24.159], [6.762, 1.006, 23.057], [7.878, 2.757, 22.76], [5.35, 6.255, 22.575], [6.762, 8.004, 23.057], [0.64, 3.31, 18.498], [5.393, 1.003, 24.532], [4.188, 1.061, 20.171], [8.208, 4.506, 24.576], [10.538, 9.845, 20.365], [6.49, 4.609, 20.909], [1.314, 4.409, 20.818], [7.875, 9.755, 22.762], [9.518, 10.076, 15.11], [4.098, 2.748, 24.159], [9.355, 2.754, 24.14], [10.647, 8.004, 24.506], [8.207, 1.007, 24.574], [10.603, 6.253, 22.552], [4.097, 6.249, 24.157], [5.35, 9.754, 22.576], [1.25, 8.014, 20.882], [10.526, 9.521, 16.745], [2.95, 7.998, 24.575], [9.246, 4.36, 20.367], [2.95, 4.499, 24.575], [5.393, 8.0, 24.532], [1.518, 0.999, 23.04], [8.145, 3.106, 12.593], [2.557, 7.971, 19.251], [1.518, 4.499, 23.037], [1.052, 9.406, 18.681], [2.95, 0.999, 24.58], [7.578, 4.718, 19.13], [9.355, 6.253, 24.139], [2.537, 4.495, 19.095], [4.09, 3.994, 20.156], [10.648, 4.501, 24.508], [9.24, 8.239, 20.441], [10.646, 1.004, 24.507], [5.393, 4.503, 24.533], [6.532, 8.02, 20.875], [5.351, 2.756, 22.576], [6.558, 0.887, 21.069], [6.656, 9.938, 19.005], [5.156, 9.881, 20.434], [4.072, 9.244, 18.521], [2.633, 2.748, 22.761], [7.669, 8.063, 19.11], [1.517, 8.0, 23.037], [9.354, 9.753, 24.14], [7.885, 0.894, 18.421], [7.877, 6.254, 22.76], [3.97, 8.155, 20.752], [1.223, 2.58, 15.908], [8.208, 8.004, 24.574], [6.762, 4.505, 23.058], [10.603, 9.754, 22.552], [4.388, 10.608, 16.351], [1.146, 1.043, 20.926], [7.082, 2.594, 19.22], [1.158, 6.299, 18.848], [3.568, 6.212, 19.291], [3.008, 1.4, 16.313], [8.905, 9.47, 17.986], [2.759, 4.948, 17.124], [5.348, 2.688, 12.814], [8.852, 6.36, 18.882], [9.34, 1.051, 19.877], [9.629, 1.501, 17.235], [10.338, 3.138, 16.82], [6.383, 6.402, 18.982], [2.473, 5.829, 14.66], [6.188, 4.077, 14.88], [3.095, 7.549, 17.002], [1.733, 6.138, 16.21], [4.649, 8.255, 14.928], [6.628, 3.397, 11.502], [4.309, 1.048, 11.688], [7.254, 4.385, 10.232], [6.15, 8.226, 17.121], [4.545, 8.742, 16.727], [4.669, 7.379, 12.361], [3.129, 2.307, 17.801], [7.086, 3.46, 16.266], [6.148, 4.259, 17.539], [10.779, 5.018, 16.274], [4.086, 4.148, 13.659], [3.61, 2.378, 14.972], [8.426, 10.568, 12.585]]}, "run_times": ["melt and quench of 2 cells with the learned potential PET-MAD, 64 runs (173 atoms): 2,105 to 6,368 s each on 4 vCPUs (AMD EPYC, Intel Xeon).", "r²SCAN relaxation, 128 runs (173 atoms): 142 to 796 s each on 16 vCPUs (AMD EPYC, Intel Xeon).", "HSE06 single point, 4 runs (173 atoms): 520 to 941 s each on 16 vCPUs (AMD EPYC, Intel Xeon)."]}